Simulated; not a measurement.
{"formula": "SrVO2(PO4)", "space_group": "P2_1/c", "property": "band gap under pressure", "method": {"name": "r²SCAN, from cells of slightly less and more volume with the shape and atoms relaxed, at 0 K", "program": "dft", "known_error": "In our tests of r²SCAN on nine mostly stiff crystals without moments, the gap's dE/d ln V was on average 1.0 eV from the measured one and its dE/dP 7 meV per GPa, though a soft crystal's error per GPa can be many times that."}, "notes": ["The remaining notes are on the crystal's structure and ground state.", "In our tests on thirteen oxides of pentavalent V, the gap in r²SCAN was from 13% narrower than the measured one to 30% wider, and more often wider."], "values": {"gap_slope_with_pressure_meV_per_GPa": 12.9, "gap_slope_with_log_volume_eV": -1.02, "least_direct_gap_slope_with_log_volume_eV": -1.34, "hydrostatic_bulk_modulus_GPa": 79.2}, "structure": {"cell": {"a": 5.492, "b": 9.799, "c": 8.493, "beta": 91.08}, "sites": [["Sr", "4e", 0.1468, 0.1875, 0.425], ["V", "4e", 0.338, 0.59, 0.4116], ["P", "4e", 0.3362, 0.608, 0.7851], ["O", "4e", 0.0819, 0.6349, 0.3293], ["O", "4e", 0.1185, 0.5781, 0.8851], ["O", "4e", 0.257, 0.6617, 0.6182], ["O", "4e", 0.3106, 0.0735, 0.9672], ["O", "4e", 0.4739, 0.0311, 0.2702], ["O", "4e", 0.4924, 0.2169, 0.6411]], "relaxed_in": "r²SCAN", "starting_structure": "a measured one from the Crystallography Open Database"}, "ground_state": {"method": "r²SCAN", "program": "dft", "energy_above_hull_meV_per_atom": 0, "band_gap_eV": 2.78, "magnetic_order": "none"}, "notes_on_the_results": {"notes": ["With 2% less and more volume (steps of 0.02 in ln V), and the shape and atoms relaxed, the pressure changes by +1.66 and −1.51 GPa, which is a bulk modulus of 79.2 GPa. Each 1% of volume changes a by 0.67%, b by 0.17% and c by 0.16%, and the angles too.", "The r²SCAN gap changes by +21 meV when squeezed and by −20 meV when stretched, so dE/d ln V is −1.02 eV and dE/dP is 12.9 meV per GPa.", "The least direct gap changes by +28 meV when squeezed and by −26 meV when stretched, so its dE/d ln V is −1.34 eV and its dE/dP is 16.9 meV per GPa."]}, "run_times": {"this_property": ["r²SCAN relaxation in a fixed cell, 7 runs (36 atoms, 90 k-points): from 33 s (2 steps) to 81 s (7 steps) on 16 vCPUs (AMD EPYC), summing to 6.8 min.", "r²SCAN single point with band energies, 3 runs (36 atoms, 24 k-points, bands at 69 k-points): 21 to 25 s each on 16 vCPUs (AMD EPYC), summing to 70 s.", "Together these used 2.1 vCPU-hours."]}}